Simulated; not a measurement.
{"formula": "Ta5Nb4Pd", "space_group": "P4/mmm", "property": "electric field gradients and quadrupole couplings", "method": {"name": "r²SCAN", "program": "our DFT code", "known_error": "In our tests on 74 crystals, 83 quadrupole couplings of various elements lay typically 10% from the measured ones, and within 25% four times in five, though small ones can be far off."}, "notes": ["The gradients are for atoms at rest. Vzz is the tensor's principal value of largest size. A coupling is the size of eQVzz/h, for the isotope's tabulated quadrupole moment Q (Stone, IAEA, INDC(NDS)-0833, 2021). A site's number counts its element's sites in the structure's order.", "Spin–orbit coupling is left out, which can move the gradients at and beside Ta. In our tests it moved some heavy elements' by next to nothing, and Bi's in Bi₂Se₃ by over half.", "The gradient at Pd is what is left of large parts that cancel. In our repeats of gradients over 0.3 × 10²¹ V/m² that passed our other checks, our DFT code's and VASP's sizes differed by over a quarter at 3 of 36 sites of Pd and 12 of 55 of Pt."], "caution": "Some of these results are doubtful; see the notes after them.", "values": {"sites": {"Ta1": {"Vzz_1e21_V_per_m2": 1.41, "asymmetry": 0.0, "isotope": "181Ta", "quadrupole_coupling_size_MHz": 108, "highest_NQR_line_MHz": 23.2}, "Ta2": {"Vzz_1e21_V_per_m2": -2.59, "asymmetry": 0.0, "isotope": "181Ta", "quadrupole_coupling_size_MHz": 199, "highest_NQR_line_MHz": 42.6}, "Ta3": {"Vzz_1e21_V_per_m2": 8.61, "asymmetry": 0.0, "isotope": "181Ta", "quadrupole_coupling_size_MHz": 660, "highest_NQR_line_MHz": 141}, "Nb1": {"Vzz_1e21_V_per_m2": -0.48, "asymmetry": 0.0, "Vzz_axis": "along c", "isotope": "93Nb", "quadrupole_coupling_size_MHz": 3.73, "highest_NQR_line_MHz": 0.622}, "Nb2": {"Vzz_1e21_V_per_m2": 4.83, "asymmetry": 0.0, "Vzz_axis": "along c", "isotope": "93Nb", "quadrupole_coupling_size_MHz": 37.3, "highest_NQR_line_MHz": 6.22}, "Pd": {"Vzz_1e21_V_per_m2": -8.16, "asymmetry": 0.0, "isotope": "105Pd", "quadrupole_coupling_size_MHz": 130, "highest_NQR_line_MHz": 39.0}}}, "structure": {"cell": {"a": 3.303, "c": 16.223}, "sites": [["Ta", "1a", 0, 0, 0], ["Ta", "2g", 0, 0, 0.2055], ["Ta", "2g", 0, 0, 0.4013], ["Nb", "2h", 0.5, 0.5, 0.101], ["Nb", "2h", 0.5, 0.5, 0.3051], ["Pd", "1d", 0.5, 0.5, 0.5]], "relaxed_in": "r²SCAN", "starting_structure": "a calculated one from the Alexandria database"}, "ground_state": {"method": "r²SCAN", "program": "our DFT code", "energy_above_hull_meV_per_atom": 47, "magnetic_order": "none"}, "notes_on_the_results": {"notes": ["At Nb1, a coarser mesh of k-points changes the gradient by 9%.", "By Löwdin's projections, Nb1's d orbitals hold 4.40 electrons, and dxy + dx²−y² − (dxz + dyz)/2 − dz² is −0.01, with z along the axis of Vzz; Nb2's d orbitals hold 4.48 electrons, and dxy + dx²−y² − (dxz + dyz)/2 − dz² is +0.01, with z along the axis of Vzz. These counts move charge from anions to cations, so they compare only between sites with like neighbours, and to about 0.03 electron. A positive imbalance makes Vzz more positive, but uneven p orbitals, which aren't counted, often outweigh it.", "At Ta1, Ta2, Ta3 and Pd, a coarser mesh of k-points may change the gradient by up to a quarter, or by 0.04 × 10²¹ V/m² where it is small."]}, "run_times": {"this_property": ["Our DFT code, r²SCAN single point with electric field gradients (10 atoms, 2,352 k-points): 15 s on 16 vCPUs (AMD EPYC).", "Our DFT code, r²SCAN single point with electric field gradients (10 atoms, 1,024 k-points): 27 s on 4 vCPUs (AMD EPYC).", "Our DFT code, r²SCAN single point (10 atoms, 484 k-points): 24 s on 4 vCPUs (AMD EPYC).", "Together these used 7.4 vCPU-minutes."]}}